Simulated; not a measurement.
{"formula": "Fe5Sb2", "space_group": "Ibam", "property": "relaxed structure and formation energy", "method": {"name": "r²SCAN", "program": "dft", "known_error": "On magnetic metals in our tests, it missed measured formation enthalpies by 0.08 eV per atom and volumes by 2% on average. Its competing phases and elements may have used any of our builds. Put on one zero, their energies agreed within 0.13 meV per atom in nine of ten, but about one magnetic run in fifty ended in another state."}, "notes": ["A learned potential took the relaxation's first steps, and DFT finished it. No distortion of lower symmetry was looked for, except any that an order of spins or orbitals brings, so the crystal may be unstable against one.", "The values with spin–orbit coupling rest on a further run, with no atom moved and the spins started along c. All the others leave it out.", "The hull is built from a list of measured and predicted phases of these elements, in the same method. Most of those were relaxed by a learned potential and then loosely by DFT, which in a few left the potential's cell as it was.", "In our tests the cohesive energies of 22 transition metals missed by 0.4 eV per atom on average, and a compound carries its elements' errors in proportion.", "The states at the Fermi level are averaged over about 0.1 eV.", "A label such as Fe1 counts that element's sites, in the structure's order.", "Our list of phases has no other structure of this formula, so none was compared.", "r²SCAN puts the magnetic metals Cr, Fe and Co too low in energy beside many of their compounds, so one that has been made can seem unstable, most of all where that element is among its competing phases. In our tests, the formation energies of CoSb, Co₂P, Zr₂Co, HfCo₂, FeGe, FeSi and Cr₃Si lay about 0.1 to 0.2 eV per atom above measured ones, but those of Pt's alloys with Cr or Fe (CrPt₃, FePt, FePt₃ and Fe₃Pt) lay about as far below.", "r²SCAN can give a metal moments that are too large, or that the real one lacks, and can choose the wrong order."], "values": {"formation_energy_eV_per_atom": 0.086, "energy_above_hull_meV_per_atom": 86, "cohesive_energy_eV_per_atom": 3.97, "band_gap_eV": 0.0, "states_at_fermi_level_per_eV_per_atom": 0.49, "unenhanced_sommerfeld_coefficient_mJ_per_K2_per_mol_of_atoms": 1.16, "density_g_per_cm3": 8.35, "volume_Å3_per_atom": 14.86, "magnetic_order": "ferromagnetic", "kind_of_order_is_decided_in_this_method": true, "net_moment_μB_per_formula_unit": 13.19, "formation_energy_with_spin_orbit_eV_per_atom": 0.089, "band_gap_with_spin_orbit_eV": 0.0, "states_at_fermi_level_with_spin_orbit_per_eV_per_atom": 0.48, "dimensions_of_bonding": 3, "is_polar": false, "nearest_neighbours_Å": {"Fe–Fe": 2.45, "Fe–Sb": 2.63}, "neighbours": {"Fe1": "8 Fe (4 at 2.60, 2 at 2.81 and 2 at 2.86 Å) and 4 Sb at 2.63 Å [distorted cuboctahedron]", "Fe2": "7 Fe at 2.45 to 2.86 Å and 4 Sb (2 at 2.64 and 2 at 2.73 Å)", "Fe3": "6 Fe (2 at 2.45, 2 at 2.60 and 2 at 2.63 Å) and 4 Sb (2 at 2.83, 1 at 2.84 and 1 at 2.91 Å)", "Sb": "10 Fe at 2.63 to 2.91 Å"}, "shortest_distances_of_other_pairs_Å": {"Sb–Sb": 3.72}, "lowest_mixture_of_other_formulas": [{"formula": "Fe", "share_of_atoms": 0.714}, {"formula": "Sb", "share_of_atoms": 0.286}], "energy_above_that_mixture_meV_per_atom": 86}, "structure": {"cell": {"a": 6.139, "b": 12.064, "c": 5.618}, "sites": [["Fe", "4a", 0, 0, 0.25], ["Fe", "8g", 0, 0.2372, 0.25], ["Fe", "8j", 0.2509, 0.3706, 0], ["Sb", "8j", 0.2102, 0.6109, 0]], "relaxed_in": "r²SCAN", "before_relaxation": {"source": "a calculated one from the Open Quantum Materials Database", "space_group": "Ibam", "cell": {"a": 6.019, "b": 11.722, "c": 5.637}, "sites": [["Fe", "4a", 0, 0, 0.25], ["Fe", "8g", 0, 0.237, 0.25], ["Fe", "8j", 0.2479, 0.3729, 0], ["Sb", "8j", 0.2121, 0.6097, 0]]}}, "notes_on_the_results": {"notes": ["The formation energy is relative to ferromagnetic bcc Fe and rhombohedral Sb.", "The relaxed crystal is itself among the listed phases, one built by analogy."]}, "run_times": {"relaxation_and_ground_state": ["The learned potential PET-OMat, first guess at the structure, which DFT may not use (14 atoms): 15 s on 4 vCPUs (AMD EPYC).", "r²SCAN single point, 2 runs (14 atoms): 20 s (240 k-points, light settings) and 34 s (48 k-points, spin-polarised) on 4 vCPUs (Intel Xeon).", "r²SCAN single point, 25 runs (spin-polarised): from 10 s (14 atoms, 240 k-points, light settings) to 74 s (28 atoms, 240 k-points) on 16 vCPUs, summing to 8.7 min.", "r²SCAN relaxation, 4 runs (spin-polarised): from 16 s (14 atoms, 200 k-points, 6 steps) to 65 s (28 atoms, 100 k-points, 7 steps) on 16 vCPUs, summing to 3.1 min.", "r²SCAN single point with band energies (14 atoms, 480 k-points, bands at 171 k-points, spin-polarised): 1.7 min on 16 vCPUs (Intel Xeon).", "r²SCAN single point with density of states (14 atoms, 5×5×5 k-mesh, 10×10×10 k-mesh for the density of states, spin-polarised): 29 s on 16 vCPUs (Intel Xeon).", "r²SCAN+SOC single point with density of states (14 atoms, 5×5×5 k-mesh, 10×10×10 k-mesh for the density of states): 90 s on 16 vCPUs (Intel Xeon).", "Together these used 4.2 vCPU-hours."]}}